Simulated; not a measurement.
{"series": "A molecule breaks one of a surface atom's bonds (the proton's relay: none; the surface: Ge(111), with one H on each top Ge atom; the site: 1; the bond: to H; the atom's end groups: H; the atom's bonds to the solid: 3)", "what_changes": "the etchant", "about": "These values are gathered from the members' own records, and the series may have further members that aren't given here. A pair of members is compared in the methods that have both. The methods disagree on it if two put it in opposite orders, each by more than any stated margin, and it's otherwise too close to tell if one is within that margin. Signs are counted likewise. A percentage is null where the mean size is within the margin. Agreement between methods doesn't show that they're right.", "quantities": [{"quantity": "the barrier from the lowest earlier minimum on the surface to the saddle, in eV", "methods_and_checks": [{"for": ["Br₂", "F₂"], "about": "Plane-wave PAW DFT on slabs in VASP 6.6.1, with no zero-point terms. A learned potential proposed the structures, r²SCAN+rVV10 converged them, and any other method is a single point on those. Where 17 saddles from the same search were set against experiments, mostly for small molecules on silicon and metals, r²SCAN+rVV10's energy from the gas was off by 0.38 eV on average (70% of their mean size), and too low in 16. Against seven measured activation energies of eliminations from silanes, halodisilanes and germanes in the gas, r²SCAN+rVV10 with zero-point terms was off by 0.18 eV on average (8%), and missed our mark on the changes between like reactions (0.28 eV off, or about 100% of their mean size). On those molecules ωB97M-V (7%) and CCSD(T) (5%) met our marks. The highest step of one atom's removal didn't predict the measured activation energies of eight whole etches of Si and SiO₂, and missed our mark. Three of those, all by halogens or their atoms, had a stage for which no path to a stable product was found, and the other five were off by 0.8 eV on average (about 80%). These checks, and any counts of repeated searches, are from calculations in our DFT code, another code. The quickest 26 of 28 steps that were searched afresh in both codes had the same sort of outcome, though in one a search found only a part of the path. Their r²SCAN+rVV10 barriers and other energies differed by a mean 0.018 eV (under 2%), and by at most 0.05 eV but for two reaction energies (0.13 and 0.28 eV), whose searches probably found different products. The other 2 weren't compared. RPBE has no dispersion term, so can put a state that dispersion binds, as it does a large adsorbed molecule, far too high. The methods' agreement is therefore also counted without it."}, {"for": ["Cl₂", "HBr", "HCl", "HF", "H₂O", "MeOH"], "about": "Plane-wave PAW DFT on slabs in VASP 6.6.1, with no zero-point terms. A learned potential proposed the structures, r²SCAN+rVV10 converged them, and any other method is a single point on those. Where 17 saddles from the same search were set against experiments, mostly for small molecules on silicon and metals, r²SCAN+rVV10's energy from the gas was off by 0.38 eV on average (70% of their mean size), and too low in 16. Against seven measured activation energies of eliminations from silanes, halodisilanes and germanes in the gas, r²SCAN+rVV10 with zero-point terms was off by 0.18 eV on average (8%), and missed our mark on the changes between like reactions (0.28 eV off, or about 100% of their mean size). On those molecules ωB97M-V (7%) and CCSD(T) (5%) met our marks. The highest step of one atom's removal didn't predict the measured activation energies of eight whole etches of Si and SiO₂, and missed our mark. Three of those, all by halogens or their atoms, had a stage for which no path to a stable product was found, and the other five were off by 0.8 eV on average (about 80%). These checks, and any counts of repeated searches, are from calculations in our DFT code, another code. The quickest 26 of 28 steps that were searched afresh in both codes had the same sort of outcome, though in one a search found only a part of the path. Their r²SCAN+rVV10 barriers and other energies differed by a mean 0.018 eV (under 2%), and by at most 0.05 eV but for two reaction energies (0.13 and 0.28 eV), whose searches probably found different products. The other 2 weren't compared. RPBE has no dispersion term, so can put a state that dispersion binds, as it does a large adsorbed molecule, far too high. The methods' agreement is therefore also counted without it. A value “on a cluster” is a hybrid's on the slab, corrected to the named method on a cluster that is cut from it, and so isn't independent of that hybrid's."}], "members": [{"member": "Br₂", "note": "No path was found. A search for the etchant's first reaction there has a record of its own."}, {"member": "Cl₂", "note": "Its own record lists a doubt. A search for the etchant's first reaction there has a record of its own. Its molecule's second half binds only later, and may well land elsewhere.", "r²SCAN+rVV10": 0.17, "CCSD(T) on a cluster": 0.46, "HSE06-D3(BJ)": 0.3, "rev-vdW-DF2": 0.1, "RPBE": 0.28, "ωB97M-V on a cluster": 0.54}, {"member": "F₂", "note": "No path was found. A search for the etchant's first reaction there has a record of its own."}, {"member": "HBr", "r²SCAN+rVV10": 1.01, "CCSD(T) on a cluster": 1.33, "HSE06-D3(BJ)": 1.07, "rev-vdW-DF2": 0.88, "RPBE": 1.17, "ωB97M-V on a cluster": 1.18}, {"member": "HCl", "r²SCAN+rVV10": 1.18, "CCSD(T) on a cluster": 1.54, "HSE06-D3(BJ)": 1.28, "rev-vdW-DF2": 1.04, "RPBE": 1.33, "ωB97M-V on a cluster": 1.37}, {"member": "HF", "r²SCAN+rVV10": 1.38, "CCSD(T) on a cluster": 1.77, "HSE06-D3(BJ)": 1.56, "rev-vdW-DF2": 1.25, "RPBE": 1.41, "ωB97M-V on a cluster": 1.58}, {"member": "H₂O", "r²SCAN+rVV10": 1.72, "CCSD(T) on a cluster": 2.09, "HSE06-D3(BJ)": 1.85, "rev-vdW-DF2": 1.61, "RPBE": 1.83, "ωB97M-V on a cluster": 1.96}, {"member": "MeOH", "r²SCAN+rVV10": 1.64, "CCSD(T) on a cluster": 1.96, "HSE06-D3(BJ)": 1.76, "rev-vdW-DF2": 1.5, "RPBE": 1.76, "ωB97M-V on a cluster": 1.87}], "agreement": {"margin": 0.03, "all methods but CCSD(T) on a cluster and RPBE and ωB97M-V on a cluster": {"on_each_member's_sign": {"agree": 6, "disagree": 0}, "on_each_pair's_order": {"agree": 15, "disagree": 0}}, "all methods": {"on_each_member's_sign": {"agree": 6, "disagree": 0}, "on_each_pair's_order": {"agree": 15, "disagree": 0}}, "HSE06-D3(BJ) against r²SCAN+rVV10": {"on_each_member's_sign": {"agree": 6, "disagree": 0}, "on_each_pair's_order": {"agree": 15, "disagree": 0}, "mean_difference": 0.12, "mean_absolute_difference_as_percent_of_the_mean_size": 10.1, "mean_absolute_difference_in_changes_between_members_as_percent_of_their_mean_size": 7.1}, "rev-vdW-DF2 against r²SCAN+rVV10": {"on_each_member's_sign": {"agree": 6, "disagree": 0}, "on_each_pair's_order": {"agree": 15, "disagree": 0}, "mean_difference": -0.12, "mean_absolute_difference_as_percent_of_the_mean_size": 10.1, "mean_absolute_difference_in_changes_between_members_as_percent_of_their_mean_size": 4.5}, "CCSD(T) on a cluster against r²SCAN+rVV10": {"on_each_member's_sign": {"agree": 6, "disagree": 0}, "on_each_pair's_order": {"agree": 15, "disagree": 0}, "mean_difference": 0.342, "mean_absolute_difference_as_percent_of_the_mean_size": 28.9, "mean_absolute_difference_in_changes_between_members_as_percent_of_their_mean_size": 7.0}, "RPBE against r²SCAN+rVV10": {"on_each_member's_sign": {"agree": 6, "disagree": 0}, "on_each_pair's_order": {"agree": 15, "disagree": 0}, "mean_difference": 0.113, "mean_absolute_difference_as_percent_of_the_mean_size": 9.6, "mean_absolute_difference_in_changes_between_members_as_percent_of_their_mean_size": 7.9}, "ωB97M-V on a cluster against r²SCAN+rVV10": {"on_each_member's_sign": {"agree": 6, "disagree": 0}, "on_each_pair's_order": {"agree": 15, "disagree": 0}, "mean_difference": 0.233, "mean_absolute_difference_as_percent_of_the_mean_size": 19.7, "mean_absolute_difference_in_changes_between_members_as_percent_of_their_mean_size": 12.0}}}, {"quantity": "the largest rise on the whole way from the reactants to the products, any desorption included, in eV", "methods_and_checks": [{"for": ["Br₂", "F₂"], "about": "Plane-wave PAW DFT on slabs in VASP 6.6.1, with no zero-point terms. A learned potential proposed the structures, r²SCAN+rVV10 converged them, and any other method is a single point on those. Where 17 saddles from the same search were set against experiments, mostly for small molecules on silicon and metals, r²SCAN+rVV10's energy from the gas was off by 0.38 eV on average (70% of their mean size), and too low in 16. Against seven measured activation energies of eliminations from silanes, halodisilanes and germanes in the gas, r²SCAN+rVV10 with zero-point terms was off by 0.18 eV on average (8%), and missed our mark on the changes between like reactions (0.28 eV off, or about 100% of their mean size). On those molecules ωB97M-V (7%) and CCSD(T) (5%) met our marks. The highest step of one atom's removal didn't predict the measured activation energies of eight whole etches of Si and SiO₂, and missed our mark. Three of those, all by halogens or their atoms, had a stage for which no path to a stable product was found, and the other five were off by 0.8 eV on average (about 80%). These checks, and any counts of repeated searches, are from calculations in our DFT code, another code. The quickest 26 of 28 steps that were searched afresh in both codes had the same sort of outcome, though in one a search found only a part of the path. Their r²SCAN+rVV10 barriers and other energies differed by a mean 0.018 eV (under 2%), and by at most 0.05 eV but for two reaction energies (0.13 and 0.28 eV), whose searches probably found different products. The other 2 weren't compared. RPBE has no dispersion term, so can put a state that dispersion binds, as it does a large adsorbed molecule, far too high. The methods' agreement is therefore also counted without it."}, {"for": ["Cl₂", "HBr", "HCl", "HF", "H₂O", "MeOH"], "about": "Plane-wave PAW DFT on slabs in VASP 6.6.1, with no zero-point terms. A learned potential proposed the structures, r²SCAN+rVV10 converged them, and any other method is a single point on those. Where 17 saddles from the same search were set against experiments, mostly for small molecules on silicon and metals, r²SCAN+rVV10's energy from the gas was off by 0.38 eV on average (70% of their mean size), and too low in 16. Against seven measured activation energies of eliminations from silanes, halodisilanes and germanes in the gas, r²SCAN+rVV10 with zero-point terms was off by 0.18 eV on average (8%), and missed our mark on the changes between like reactions (0.28 eV off, or about 100% of their mean size). On those molecules ωB97M-V (7%) and CCSD(T) (5%) met our marks. The highest step of one atom's removal didn't predict the measured activation energies of eight whole etches of Si and SiO₂, and missed our mark. Three of those, all by halogens or their atoms, had a stage for which no path to a stable product was found, and the other five were off by 0.8 eV on average (about 80%). These checks, and any counts of repeated searches, are from calculations in our DFT code, another code. The quickest 26 of 28 steps that were searched afresh in both codes had the same sort of outcome, though in one a search found only a part of the path. Their r²SCAN+rVV10 barriers and other energies differed by a mean 0.018 eV (under 2%), and by at most 0.05 eV but for two reaction energies (0.13 and 0.28 eV), whose searches probably found different products. The other 2 weren't compared. RPBE has no dispersion term, so can put a state that dispersion binds, as it does a large adsorbed molecule, far too high. The methods' agreement is therefore also counted without it. A value “on a cluster” is a hybrid's on the slab, corrected to the named method on a cluster that is cut from it, and so isn't independent of that hybrid's."}], "members": [{"member": "Br₂", "note": "No path was found. A search for the etchant's first reaction there has a record of its own."}, {"member": "Cl₂", "note": "Its own record lists a doubt. A search for the etchant's first reaction there has a record of its own. Its molecule's second half binds only later, and may well land elsewhere.", "r²SCAN+rVV10": 0.17, "CCSD(T) on a cluster": 0.46, "HSE06-D3(BJ)": 0.3, "rev-vdW-DF2": 0.12, "RPBE": 0.38, "ωB97M-V on a cluster": 0.54}, {"member": "F₂", "note": "No path was found. A search for the etchant's first reaction there has a record of its own."}, {"member": "HBr", "r²SCAN+rVV10": 1.01, "CCSD(T) on a cluster": 1.33, "HSE06-D3(BJ)": 1.07, "rev-vdW-DF2": 0.88, "RPBE": 1.23, "ωB97M-V on a cluster": 1.18}, {"member": "HCl", "r²SCAN+rVV10": 1.18, "CCSD(T) on a cluster": 1.54, "HSE06-D3(BJ)": 1.28, "rev-vdW-DF2": 1.04, "RPBE": 1.36, "ωB97M-V on a cluster": 1.37}, {"member": "HF", "r²SCAN+rVV10": 1.38, "CCSD(T) on a cluster": 1.77, "HSE06-D3(BJ)": 1.56, "rev-vdW-DF2": 1.25, "RPBE": 1.41, "ωB97M-V on a cluster": 1.58}, {"member": "H₂O", "r²SCAN+rVV10": 1.72, "CCSD(T) on a cluster": 2.09, "HSE06-D3(BJ)": 1.85, "rev-vdW-DF2": 1.61, "RPBE": 1.88, "ωB97M-V on a cluster": 1.96}, {"member": "MeOH", "r²SCAN+rVV10": 1.64, "CCSD(T) on a cluster": 1.96, "HSE06-D3(BJ)": 1.76, "rev-vdW-DF2": 1.5, "RPBE": 1.93, "ωB97M-V on a cluster": 1.87}], "agreement": {"margin": 0.03, "all methods but CCSD(T) on a cluster and RPBE and ωB97M-V on a cluster": {"on_each_member's_sign": {"agree": 6, "disagree": 0}, "on_each_pair's_order": {"agree": 15, "disagree": 0}}, "all methods": {"on_each_member's_sign": {"agree": 6, "disagree": 0}, "on_each_pair's_order": {"agree": 14, "disagree": 1}}, "HSE06-D3(BJ) against r²SCAN+rVV10": {"on_each_member's_sign": {"agree": 6, "disagree": 0}, "on_each_pair's_order": {"agree": 15, "disagree": 0}, "mean_difference": 0.12, "mean_absolute_difference_as_percent_of_the_mean_size": 10.1, "mean_absolute_difference_in_changes_between_members_as_percent_of_their_mean_size": 7.1}, "rev-vdW-DF2 against r²SCAN+rVV10": {"on_each_member's_sign": {"agree": 6, "disagree": 0}, "on_each_pair's_order": {"agree": 15, "disagree": 0}, "mean_difference": -0.117, "mean_absolute_difference_as_percent_of_the_mean_size": 9.9, "mean_absolute_difference_in_changes_between_members_as_percent_of_their_mean_size": 5.5}, "CCSD(T) on a cluster against r²SCAN+rVV10": {"on_each_member's_sign": {"agree": 6, "disagree": 0}, "on_each_pair's_order": {"agree": 15, "disagree": 0}, "mean_difference": 0.342, "mean_absolute_difference_as_percent_of_the_mean_size": 28.9, "mean_absolute_difference_in_changes_between_members_as_percent_of_their_mean_size": 7.0}, "RPBE against r²SCAN+rVV10": {"on_each_member's_sign": {"agree": 6, "disagree": 0}, "on_each_pair's_order": {"agree": 14, "disagree": 1}, "mean_difference": 0.182, "mean_absolute_difference_as_percent_of_the_mean_size": 15.4, "mean_absolute_difference_in_changes_between_members_as_percent_of_their_mean_size": 15.3}, "ωB97M-V on a cluster against r²SCAN+rVV10": {"on_each_member's_sign": {"agree": 6, "disagree": 0}, "on_each_pair's_order": {"agree": 15, "disagree": 0}, "mean_difference": 0.233, "mean_absolute_difference_as_percent_of_the_mean_size": 19.7, "mean_absolute_difference_in_changes_between_members_as_percent_of_their_mean_size": 12.0}}}, {"quantity": "the saddle's energy from the gas, in eV", "methods_and_checks": [{"for": ["Br₂", "F₂"], "about": "Plane-wave PAW DFT on slabs in VASP 6.6.1, with no zero-point terms. A learned potential proposed the structures, r²SCAN+rVV10 converged them, and any other method is a single point on those. Where 17 saddles from the same search were set against experiments, mostly for small molecules on silicon and metals, r²SCAN+rVV10's energy from the gas was off by 0.38 eV on average (70% of their mean size), and too low in 16. Against seven measured activation energies of eliminations from silanes, halodisilanes and germanes in the gas, r²SCAN+rVV10 with zero-point terms was off by 0.18 eV on average (8%), and missed our mark on the changes between like reactions (0.28 eV off, or about 100% of their mean size). On those molecules ωB97M-V (7%) and CCSD(T) (5%) met our marks. The highest step of one atom's removal didn't predict the measured activation energies of eight whole etches of Si and SiO₂, and missed our mark. Three of those, all by halogens or their atoms, had a stage for which no path to a stable product was found, and the other five were off by 0.8 eV on average (about 80%). These checks, and any counts of repeated searches, are from calculations in our DFT code, another code. The quickest 26 of 28 steps that were searched afresh in both codes had the same sort of outcome, though in one a search found only a part of the path. Their r²SCAN+rVV10 barriers and other energies differed by a mean 0.018 eV (under 2%), and by at most 0.05 eV but for two reaction energies (0.13 and 0.28 eV), whose searches probably found different products. The other 2 weren't compared. RPBE has no dispersion term, so can put a state that dispersion binds, as it does a large adsorbed molecule, far too high. The methods' agreement is therefore also counted without it."}, {"for": ["Cl₂", "HBr", "HCl", "HF", "H₂O", "MeOH"], "about": "Plane-wave PAW DFT on slabs in VASP 6.6.1, with no zero-point terms. A learned potential proposed the structures, r²SCAN+rVV10 converged them, and any other method is a single point on those. Where 17 saddles from the same search were set against experiments, mostly for small molecules on silicon and metals, r²SCAN+rVV10's energy from the gas was off by 0.38 eV on average (70% of their mean size), and too low in 16. Against seven measured activation energies of eliminations from silanes, halodisilanes and germanes in the gas, r²SCAN+rVV10 with zero-point terms was off by 0.18 eV on average (8%), and missed our mark on the changes between like reactions (0.28 eV off, or about 100% of their mean size). On those molecules ωB97M-V (7%) and CCSD(T) (5%) met our marks. The highest step of one atom's removal didn't predict the measured activation energies of eight whole etches of Si and SiO₂, and missed our mark. Three of those, all by halogens or their atoms, had a stage for which no path to a stable product was found, and the other five were off by 0.8 eV on average (about 80%). These checks, and any counts of repeated searches, are from calculations in our DFT code, another code. The quickest 26 of 28 steps that were searched afresh in both codes had the same sort of outcome, though in one a search found only a part of the path. Their r²SCAN+rVV10 barriers and other energies differed by a mean 0.018 eV (under 2%), and by at most 0.05 eV but for two reaction energies (0.13 and 0.28 eV), whose searches probably found different products. The other 2 weren't compared. RPBE has no dispersion term, so can put a state that dispersion binds, as it does a large adsorbed molecule, far too high. The methods' agreement is therefore also counted without it. A value “on a cluster” is a hybrid's on the slab, corrected to the named method on a cluster that is cut from it, and so isn't independent of that hybrid's."}], "members": [{"member": "Br₂", "note": "No path was found. A search for the etchant's first reaction there has a record of its own."}, {"member": "Cl₂", "note": "Its own record lists a doubt. A search for the etchant's first reaction there has a record of its own. Its molecule's second half binds only later, and may well land elsewhere.", "r²SCAN+rVV10": -0.12, "CCSD(T) on a cluster": 0.4, "HSE06-D3(BJ)": 0.06, "rev-vdW-DF2": -0.23, "RPBE": 0.38, "ωB97M-V on a cluster": 0.51}, {"member": "F₂", "note": "No path was found. A search for the etchant's first reaction there has a record of its own."}, {"member": "HBr", "r²SCAN+rVV10": 0.87, "CCSD(T) on a cluster": 1.18, "HSE06-D3(BJ)": 0.86, "rev-vdW-DF2": 0.72, "RPBE": 1.23, "ωB97M-V on a cluster": 1.04}, {"member": "HCl", "r²SCAN+rVV10": 1.04, "CCSD(T) on a cluster": 1.41, "HSE06-D3(BJ)": 1.1, "rev-vdW-DF2": 0.88, "RPBE": 1.36, "ωB97M-V on a cluster": 1.24}, {"member": "HF", "r²SCAN+rVV10": 1.21, "CCSD(T) on a cluster": 1.68, "HSE06-D3(BJ)": 1.42, "rev-vdW-DF2": 1.1, "RPBE": 1.43, "ωB97M-V on a cluster": 1.46}, {"member": "H₂O", "r²SCAN+rVV10": 1.59, "CCSD(T) on a cluster": 1.99, "HSE06-D3(BJ)": 1.72, "rev-vdW-DF2": 1.48, "RPBE": 1.88, "ωB97M-V on a cluster": 1.85}, {"member": "MeOH", "r²SCAN+rVV10": 1.43, "CCSD(T) on a cluster": 1.76, "HSE06-D3(BJ)": 1.55, "rev-vdW-DF2": 1.31, "RPBE": 1.93, "ωB97M-V on a cluster": 1.67}], "agreement": {"margin": 0.03, "all methods but CCSD(T) on a cluster and RPBE and ωB97M-V on a cluster": {"on_each_member's_sign": {"agree": 5, "disagree": 1}, "on_each_pair's_order": {"agree": 15, "disagree": 0}}, "all methods": {"on_each_member's_sign": {"agree": 5, "disagree": 1}, "on_each_pair's_order": {"agree": 14, "disagree": 1}}, "HSE06-D3(BJ) against r²SCAN+rVV10": {"on_each_member's_sign": {"agree": 5, "disagree": 1}, "on_each_pair's_order": {"agree": 15, "disagree": 0}, "mean_difference": 0.115, "mean_absolute_difference_as_percent_of_the_mean_size": 11.3, "mean_absolute_difference_in_changes_between_members_as_percent_of_their_mean_size": 14.1}, "rev-vdW-DF2 against r²SCAN+rVV10": {"on_each_member's_sign": {"agree": 6, "disagree": 0}, "on_each_pair's_order": {"agree": 15, "disagree": 0}, "mean_difference": -0.127, "mean_absolute_difference_as_percent_of_the_mean_size": 12.1, "mean_absolute_difference_in_changes_between_members_as_percent_of_their_mean_size": 3.7}, "CCSD(T) on a cluster against r²SCAN+rVV10": {"on_each_member's_sign": {"agree": 5, "disagree": 1}, "on_each_pair's_order": {"agree": 15, "disagree": 0}, "mean_difference": 0.4, "mean_absolute_difference_as_percent_of_the_mean_size": 38.3, "mean_absolute_difference_in_changes_between_members_as_percent_of_their_mean_size": 14.4}, "RPBE against r²SCAN+rVV10": {"on_each_member's_sign": {"agree": 5, "disagree": 1}, "on_each_pair's_order": {"agree": 14, "disagree": 1}, "mean_difference": 0.365, "mean_absolute_difference_as_percent_of_the_mean_size": 35.0, "mean_absolute_difference_in_changes_between_members_as_percent_of_their_mean_size": 19.9}, "ωB97M-V on a cluster against r²SCAN+rVV10": {"on_each_member's_sign": {"agree": 5, "disagree": 1}, "on_each_pair's_order": {"agree": 15, "disagree": 0}, "mean_difference": 0.292, "mean_absolute_difference_as_percent_of_the_mean_size": 28.0, "mean_absolute_difference_in_changes_between_members_as_percent_of_their_mean_size": 23.9}}}, {"quantity": "the reaction energy, in eV", "methods_and_checks": [{"for": ["Br₂", "F₂"], "about": "Plane-wave PAW DFT on slabs in VASP 6.6.1, with no zero-point terms. A learned potential proposed the structures, r²SCAN+rVV10 converged them, and any other method is a single point on those. Where 17 saddles from the same search were set against experiments, mostly for small molecules on silicon and metals, r²SCAN+rVV10's energy from the gas was off by 0.38 eV on average (70% of their mean size), and too low in 16. Against seven measured activation energies of eliminations from silanes, halodisilanes and germanes in the gas, r²SCAN+rVV10 with zero-point terms was off by 0.18 eV on average (8%), and missed our mark on the changes between like reactions (0.28 eV off, or about 100% of their mean size). On those molecules ωB97M-V (7%) and CCSD(T) (5%) met our marks. The highest step of one atom's removal didn't predict the measured activation energies of eight whole etches of Si and SiO₂, and missed our mark. Three of those, all by halogens or their atoms, had a stage for which no path to a stable product was found, and the other five were off by 0.8 eV on average (about 80%). These checks, and any counts of repeated searches, are from calculations in our DFT code, another code. The quickest 26 of 28 steps that were searched afresh in both codes had the same sort of outcome, though in one a search found only a part of the path. Their r²SCAN+rVV10 barriers and other energies differed by a mean 0.018 eV (under 2%), and by at most 0.05 eV but for two reaction energies (0.13 and 0.28 eV), whose searches probably found different products. The other 2 weren't compared. RPBE has no dispersion term, so can put a state that dispersion binds, as it does a large adsorbed molecule, far too high. The methods' agreement is therefore also counted without it."}, {"for": ["Cl₂", "HBr", "HCl", "HF", "H₂O", "MeOH"], "about": "Plane-wave PAW DFT on slabs in VASP 6.6.1, with no zero-point terms. A learned potential proposed the structures, r²SCAN+rVV10 converged them, and any other method is a single point on those. Where 17 saddles from the same search were set against experiments, mostly for small molecules on silicon and metals, r²SCAN+rVV10's energy from the gas was off by 0.38 eV on average (70% of their mean size), and too low in 16. Against seven measured activation energies of eliminations from silanes, halodisilanes and germanes in the gas, r²SCAN+rVV10 with zero-point terms was off by 0.18 eV on average (8%), and missed our mark on the changes between like reactions (0.28 eV off, or about 100% of their mean size). On those molecules ωB97M-V (7%) and CCSD(T) (5%) met our marks. The highest step of one atom's removal didn't predict the measured activation energies of eight whole etches of Si and SiO₂, and missed our mark. Three of those, all by halogens or their atoms, had a stage for which no path to a stable product was found, and the other five were off by 0.8 eV on average (about 80%). These checks, and any counts of repeated searches, are from calculations in our DFT code, another code. The quickest 26 of 28 steps that were searched afresh in both codes had the same sort of outcome, though in one a search found only a part of the path. Their r²SCAN+rVV10 barriers and other energies differed by a mean 0.018 eV (under 2%), and by at most 0.05 eV but for two reaction energies (0.13 and 0.28 eV), whose searches probably found different products. The other 2 weren't compared. RPBE has no dispersion term, so can put a state that dispersion binds, as it does a large adsorbed molecule, far too high. The methods' agreement is therefore also counted without it. A value “on a cluster” is a hybrid's on the slab, corrected to the named method on a cluster that is cut from it, and so isn't independent of that hybrid's."}], "members": [{"member": "Br₂", "note": "Its own record lists a doubt. A search for the etchant's first reaction there has a record of its own.", "r²SCAN+rVV10": -2.0, "HSE06-D3(BJ)": -2.02, "rev-vdW-DF2": -1.85, "RPBE": -1.67}, {"member": "Cl₂", "note": "Its own record lists a doubt. A search for the etchant's first reaction there has a record of its own.", "r²SCAN+rVV10": -2.68, "CCSD(T) on a cluster": -2.65, "HSE06-D3(BJ)": -2.66, "rev-vdW-DF2": -2.5, "RPBE": -2.37, "ωB97M-V on a cluster": -2.66}, {"member": "F₂", "note": "Its own record lists a doubt. A search for the etchant's first reaction there has a record of its own.", "r²SCAN+rVV10": -6.04, "HSE06-D3(BJ)": -6.05, "rev-vdW-DF2": -5.84, "RPBE": -5.73}, {"member": "HBr", "r²SCAN+rVV10": -0.93, "CCSD(T) on a cluster": -0.88, "HSE06-D3(BJ)": -0.94, "rev-vdW-DF2": -0.98, "RPBE": -0.71, "ωB97M-V on a cluster": -0.91}, {"member": "HCl", "r²SCAN+rVV10": -0.74, "CCSD(T) on a cluster": -0.65, "HSE06-D3(BJ)": -0.7, "rev-vdW-DF2": -0.78, "RPBE": -0.56, "ωB97M-V on a cluster": -0.69}, {"member": "HF", "r²SCAN+rVV10": -0.4, "CCSD(T) on a cluster": -0.24, "HSE06-D3(BJ)": -0.23, "rev-vdW-DF2": -0.42, "RPBE": -0.33, "ωB97M-V on a cluster": -0.31}, {"member": "H₂O", "r²SCAN+rVV10": -0.03, "CCSD(T) on a cluster": 0.07, "HSE06-D3(BJ)": 0.11, "rev-vdW-DF2": -0.07, "RPBE": 0.1, "ωB97M-V on a cluster": 0.06}, {"member": "MeOH", "r²SCAN+rVV10": -0.14, "CCSD(T) on a cluster": -0.1, "HSE06-D3(BJ)": -0.02, "rev-vdW-DF2": -0.19, "RPBE": 0.18, "ωB97M-V on a cluster": -0.08}], "agreement": {"margin": 0.03, "all methods but RPBE and CCSD(T) on a cluster and ωB97M-V on a cluster": {"on_each_member's_sign": {"agree": 6, "disagree": 1, "too_close_to_tell": 1}, "on_each_pair's_order": {"agree": 28, "disagree": 0}}, "all methods": {"on_each_member's_sign": {"agree": 6, "disagree": 2}, "on_each_pair's_order": {"agree": 27, "disagree": 1}}, "HSE06-D3(BJ) against r²SCAN+rVV10": {"on_each_member's_sign": {"agree": 6, "disagree": 0, "too_close_to_tell": 2}, "on_each_pair's_order": {"agree": 28, "disagree": 0}, "mean_difference": 0.0563, "mean_absolute_difference_as_percent_of_the_mean_size": 4.1, "mean_absolute_difference_in_changes_between_members_as_percent_of_their_mean_size": 4.2}, "rev-vdW-DF2 against r²SCAN+rVV10": {"on_each_member's_sign": {"agree": 7, "disagree": 0, "too_close_to_tell": 1}, "on_each_pair's_order": {"agree": 28, "disagree": 0}, "mean_difference": 0.0413, "mean_absolute_difference_as_percent_of_the_mean_size": 5.6, "mean_absolute_difference_in_changes_between_members_as_percent_of_their_mean_size": 5.8}, "RPBE against r²SCAN+rVV10": {"on_each_member's_sign": {"agree": 6, "disagree": 1, "too_close_to_tell": 1}, "on_each_pair's_order": {"agree": 27, "disagree": 1}, "mean_difference": 0.234, "mean_absolute_difference_as_percent_of_the_mean_size": 14.4, "mean_absolute_difference_in_changes_between_members_as_percent_of_their_mean_size": 5.4}, "CCSD(T) on a cluster against r²SCAN+rVV10": {"on_each_member's_sign": {"agree": 5, "disagree": 0, "too_close_to_tell": 1}, "on_each_pair's_order": {"agree": 15, "disagree": 0}, "mean_difference": 0.0783, "mean_absolute_difference_as_percent_of_the_mean_size": 9.6, "mean_absolute_difference_in_changes_between_members_as_percent_of_their_mean_size": 5.5}, "ωB97M-V on a cluster against r²SCAN+rVV10": {"on_each_member's_sign": {"agree": 5, "disagree": 0, "too_close_to_tell": 1}, "on_each_pair's_order": {"agree": 15, "disagree": 0}, "mean_difference": 0.055, "mean_absolute_difference_as_percent_of_the_mean_size": 6.7, "mean_absolute_difference_in_changes_between_members_as_percent_of_their_mean_size": 3.6}}}, {"quantity": "the adsorption energy, in eV", "methods_and_checks": ["Plane-wave PAW DFT on slabs in VASP 6.6.1, with no zero-point terms. A learned potential proposed the structures, r²SCAN+rVV10 converged them, and any other method is a single point on those. Where 17 saddles from the same search were set against experiments, mostly for small molecules on silicon and metals, r²SCAN+rVV10's energy from the gas was off by 0.38 eV on average (70% of their mean size), and too low in 16. Against seven measured activation energies of eliminations from silanes, halodisilanes and germanes in the gas, r²SCAN+rVV10 with zero-point terms was off by 0.18 eV on average (8%), and missed our mark on the changes between like reactions (0.28 eV off, or about 100% of their mean size). On those molecules ωB97M-V (7%) and CCSD(T) (5%) met our marks. The highest step of one atom's removal didn't predict the measured activation energies of eight whole etches of Si and SiO₂, and missed our mark. Three of those, all by halogens or their atoms, had a stage for which no path to a stable product was found, and the other five were off by 0.8 eV on average (about 80%). These checks, and any counts of repeated searches, are from calculations in our DFT code, another code. The quickest 26 of 28 steps that were searched afresh in both codes had the same sort of outcome, though in one a search found only a part of the path. Their r²SCAN+rVV10 barriers and other energies differed by a mean 0.018 eV (under 2%), and by at most 0.05 eV but for two reaction energies (0.13 and 0.28 eV), whose searches probably found different products. The other 2 weren't compared. RPBE has no dispersion term, so can put a state that dispersion binds, as it does a large adsorbed molecule, far too high. The methods' agreement is therefore also counted without it. A value “on a cluster” is a hybrid's on the slab, corrected to the named method on a cluster that is cut from it, and so isn't independent of that hybrid's."], "members": [{"member": "Cl₂", "note": "Its own record lists a doubt. A search for the etchant's first reaction there has a record of its own.", "r²SCAN+rVV10": -0.29, "CCSD(T) on a cluster": -0.06, "HSE06-D3(BJ)": -0.23, "rev-vdW-DF2": -0.33, "RPBE": 0.11, "ωB97M-V on a cluster": -0.03}, {"member": "HBr", "r²SCAN+rVV10": -0.14, "CCSD(T) on a cluster": -0.15, "HSE06-D3(BJ)": -0.21, "rev-vdW-DF2": -0.16, "RPBE": 0.05, "ωB97M-V on a cluster": -0.14}, {"member": "HCl", "r²SCAN+rVV10": -0.13, "CCSD(T) on a cluster": -0.13, "HSE06-D3(BJ)": -0.18, "rev-vdW-DF2": -0.15, "RPBE": 0.04, "ωB97M-V on a cluster": -0.13}, {"member": "HF", "r²SCAN+rVV10": -0.17, "CCSD(T) on a cluster": -0.09, "HSE06-D3(BJ)": -0.14, "rev-vdW-DF2": -0.15, "RPBE": 0.02, "ωB97M-V on a cluster": -0.11}, {"member": "H₂O", "r²SCAN+rVV10": -0.13, "CCSD(T) on a cluster": -0.1, "HSE06-D3(BJ)": -0.13, "rev-vdW-DF2": -0.13, "RPBE": 0.04, "ωB97M-V on a cluster": -0.11}, {"member": "MeOH", "r²SCAN+rVV10": -0.21, "CCSD(T) on a cluster": -0.19, "HSE06-D3(BJ)": -0.21, "rev-vdW-DF2": -0.19, "RPBE": 0.16, "ωB97M-V on a cluster": -0.2}], "agreement": {"margin": 0.03, "all methods but CCSD(T) on a cluster and RPBE and ωB97M-V on a cluster": {"on_each_member's_sign": {"agree": 6, "disagree": 0}, "on_each_pair's_order": {"agree": 5, "disagree": 1, "too_close_to_tell": 9}}, "all methods": {"on_each_member's_sign": {"agree": 0, "disagree": 5, "too_close_to_tell": 1}, "on_each_pair's_order": {"agree": 0, "disagree": 10, "too_close_to_tell": 5}}, "HSE06-D3(BJ) against r²SCAN+rVV10": {"on_each_member's_sign": {"agree": 6, "disagree": 0}, "on_each_pair's_order": {"agree": 5, "disagree": 1, "too_close_to_tell": 9}, "mean_difference": -0.005, "mean_absolute_difference_as_percent_of_the_mean_size": 19.6, "mean_absolute_difference_in_changes_between_members_as_percent_of_their_mean_size": 83.2}, "rev-vdW-DF2 against r²SCAN+rVV10": {"on_each_member's_sign": {"agree": 6, "disagree": 0}, "on_each_pair's_order": {"agree": 8, "disagree": 0, "too_close_to_tell": 7}, "mean_difference": -0.00667, "mean_absolute_difference_as_percent_of_the_mean_size": 11.2, "mean_absolute_difference_in_changes_between_members_as_percent_of_their_mean_size": 41.1}, "CCSD(T) on a cluster against r²SCAN+rVV10": {"on_each_member's_sign": {"agree": 6, "disagree": 0}, "on_each_pair's_order": {"agree": 4, "disagree": 5, "too_close_to_tell": 6}, "mean_difference": 0.0583, "mean_absolute_difference_as_percent_of_the_mean_size": 34.6, "mean_absolute_difference_in_changes_between_members_as_percent_of_their_mean_size": 135.5}, "RPBE against r²SCAN+rVV10": {"on_each_member's_sign": {"agree": 0, "disagree": 5, "too_close_to_tell": 1}, "on_each_pair's_order": {"agree": 1, "disagree": 8, "too_close_to_tell": 6}, "mean_difference": 0.248, "mean_absolute_difference_as_percent_of_the_mean_size": 139.3, "mean_absolute_difference_in_changes_between_members_as_percent_of_their_mean_size": 163.6}, "ωB97M-V on a cluster against r²SCAN+rVV10": {"on_each_member's_sign": {"agree": 5, "disagree": 0, "too_close_to_tell": 1}, "on_each_pair's_order": {"agree": 4, "disagree": 5, "too_close_to_tell": 6}, "mean_difference": 0.0583, "mean_absolute_difference_as_percent_of_the_mean_size": 32.7, "mean_absolute_difference_in_changes_between_members_as_percent_of_their_mean_size": 139.3}}}]}